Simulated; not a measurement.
{"formula": "TaVPd6", "space_group": "P4/mmm", "property": "altermagnetism and spin splitting", "method": {"name": "r²SCAN", "program": "dft", "known_error": "Its classing of a given order agreed with a second analysis for all 137 antiferromagnets in our tests, so it is as sure as the calculated order and structure."}, "notes": ["The values leave out spin–orbit coupling.", "The remaining notes are on the crystal's structure and ground state.", "r²SCAN can give a metal moments that are too large, or that the real one lacks, and can choose the wrong order."], "structure": {"cell": {"a": 5.571, "c": 3.88}, "sites": [["Ta", "1a", 0, 0, 0], ["V", "1c", 0.5, 0.5, 0], ["Pd", "2f", 0, 0.5, 0], ["Pd", "4k", 0.2468, 0.2468, 0.5]], "relaxed_in": "r²SCAN", "starting_structure": "a calculated one from the Alexandria database"}, "values": {"is_altermagnet": false, "largest_spin_moment_within_a_sphere_μB": 2.2}, "ground_state": {"method": "r²SCAN", "program": "dft", "energy_above_hull_meV_per_atom": 4, "magnetic_order": "antiferromagnetic"}, "notes_on_the_results": {"notes": ["In the calculated order, spins are opposed in all of the V–V pairs at 3.88 Å and in half at 5.57 Å. The real crystal's pattern can be another.", "It isn't an altermagnet, since a translation takes one spin's atoms to the other's, which makes the two spins' bands the same at every k-point. None of the orders that were searched is one."]}}